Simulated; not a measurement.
{"formula": "Ba5Mn3O12F", "space_group": "P6_3/m", "property": "a calculation that gave no result", "of": {"calculation": "a slab", "settings": {"faces": 3, "most_electrons": 3000, "hybrid_electrons": 1650, "states": true, "thickness": 12, "hybrid": true}, "face": "(1 0 -1 0)", "cut": "1 of 2"}, "method": {"name": "a slab, for the crystal as relaxed in r²SCAN+U (U = 1.7 eV on Mn)", "program": "dft"}, "notes": ["The remaining notes are on the crystal's structure and ground state.", "In our tests on oxides, the gap in r²SCAN with a U missed measured ones by 0.5 eV on average, and was about as often too wide as too narrow.", "r²SCAN+U can choose the wrong magnetic order, or give one to a crystal that really has none."], "caution": "The crystal's structure or ground state is in some doubt; see the notes after the results.", "structure": {"cell": {"a": 10.369, "c": 7.874}, "sites": [["Ba", "4f", "1/3", "2/3", 0.0013], ["Ba", "6h", 0.2566, 0.0166, 0.25], ["Mn", "6h", 0.0335, 0.6325, 0.25], ["O", "6h", 0.1248, 0.5351, 0.25], ["O", "6h", 0.4811, 0.3276, 0.25], ["O", "12i", 0.0919, 0.7449, 0.0781], ["F", "2a", 0, 0, 0.25]], "relaxed_in": "r²SCAN+U (U = 1.7 eV on Mn)", "starting_structure": "a calculated one from the Materials Project"}, "ground_state": {"method": "r²SCAN+U", "program": "dft", "energy_above_hull_meV_per_atom": 0, "magnetic_order": "ferrimagnetic", "kind_of_order_is_decided_in_this_method": false}, "notes_on_the_results": {"notes": ["The slab of (1 0 -1 0) gave no values. A run needed more time or memory than it was given.", "The remaining notes are on the crystal's structure and ground state.", "The magnetic order is undecided, since the lowest states are too close to rank with confidence."]}, "run_times": {"this_calculation": ["The learned potential PET-OMat, first guess at the structure, which DFT may not use (42 atoms): 14 s on 4 vCPUs (AMD EPYC).", "The learned potential PET-OMat, screening and relaxations of candidate slabs, 4 runs: from 97 s (at most 96 atoms, 1 face) to 16 min (at most 200 atoms, 8 faces) on 16 vCPUs (AMD EPYC), summing to 28 min.", "r²SCAN+U relaxation in a fixed cell, 6 runs (spin-polarised): from 78 s (42 atoms, 16 k-points, 6 steps) to 9.3 min (126 atoms, 4 k-points, cell with vacuum, 6 steps) on 16 vCPUs (Intel Xeon), summing to 31 min.", "r²SCAN+U single point, 12 runs (spin-polarised): from 41 s (42 atoms, 18 k-points) to 28 min (126 atoms, 6 k-points, cell with vacuum) on 16 vCPUs (Intel Xeon), summing to 78 min.", "r²SCAN+U single point (126 atoms, 42 k-points, spin-polarised, cell with vacuum): 43 min on 32 vCPUs (Intel Xeon).", "r²SCAN+U single point with band energies, 3 runs (spin-polarised): from 48 s (42 atoms, 12 k-points, bands at 1 k-point) to 15 min (126 atoms, 4 k-points, bands at 14 k-points, cell with vacuum) on 16 vCPUs (Intel Xeon), summing to 27 min.", "HSE06 single point with band energies (42 atoms, 12 k-points, bands at 1 k-point, spin-polarised): 83 s on 32 vCPUs (Intel Xeon).", "HSE06 single point, 2 runs (84 atoms, spin-polarised, cell with vacuum): 1.9 h (2 k-points) and 3.8 h (4 k-points) on 32 vCPUs (Intel Xeon).", "r²SCAN+U single point, out of memory (126 atoms, 42 k-points, spin-polarised, cell with vacuum): 13 min on 32 vCPUs (Intel Xeon).", "Together these used 257 vCPU-hours."]}}